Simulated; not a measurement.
{"formula": "Ca2HfTiN4", "space_group": "P2/m", "property": "band gap under pressure", "method": {"name": "r²SCAN, from cells of slightly less and more volume with the shape and atoms relaxed, at 0 K", "program": "dft", "known_error": "In our tests of r²SCAN on nine mostly stiff crystals without moments, the gap's dE/d ln V was on average 1.0 eV from the measured one and its dE/dP 7 meV per GPa, though a soft crystal's error per GPa can be many times that."}, "notes": ["The slopes leave out spin–orbit coupling, which can change them."], "caution": "The crystal's structure or ground state is in some doubt; see the notes after the results.", "values": {"gap_slope_with_pressure_meV_per_GPa": -7.9, "gap_slope_with_log_volume_eV": 1.46, "least_direct_gap_slope_with_log_volume_eV": 1.46, "hydrostatic_bulk_modulus_GPa": 186}, "structure": {"cell": {"a": 5.544, "b": 3.209, "c": 5.821, "beta": 108.5}, "sites": [["Ca", "1a", 0, 0, 0], ["Ca", "1e", 0.5, 0.5, 0], ["Hf", "1f", 0, 0.5, 0.5], ["Ti", "1g", 0.5, 0, 0.5], ["N", "2m", 0.244, 0, 0.7109], ["N", "2n", 0.2705, 0.5, 0.2919]], "relaxed_in": "r²SCAN", "starting_structure": "a calculated one from the Alexandria database"}, "ground_state": {"method": "r²SCAN", "program": "dft", "energy_above_hull_meV_per_atom": 37, "band_gap_eV": 0.47, "band_gap_with_spin_orbit_eV": 0.45, "magnetic_order": "none"}, "notes_on_the_results": {"notes": ["With 2% less and more volume (steps of 0.02 in ln V), and the shape and atoms relaxed, the pressure changes by +3.87 and −3.56 GPa, which is a bulk modulus of 186 GPa. Each 1% of volume changes a by 0.33%, b by 0.33% and c by 0.34%, and the angles too.", "The r²SCAN gap changes by −31 meV when squeezed and by +28 meV when stretched, so dE/d ln V is 1.46 eV and dE/dP is −7.9 meV per GPa.", "The gap stays direct, so the least direct gap has nearly the same slope.", "The remaining notes are on the crystal's structure and ground state.", "In r²SCAN, a gap as narrow as this crystal's is often half the real one, or less."]}, "run_times": {"this_property": ["r²SCAN relaxation in a fixed cell, 7 runs (8 atoms, 384 k-points): from 9 s (1 step) to 15 s (3 steps) on 16 vCPUs (AMD EPYC), summing to 87 s.", "r²SCAN single point with band energies, 3 runs (8 atoms, 240 k-points, bands at 96 k-points): 15 to 16 s each on 4 vCPUs (AMD EPYC), summing to 47 s.", "Together these used 26 vCPU-minutes."]}}